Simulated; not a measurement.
{"material": "amorphous SiO₂/largely crystalline HfO₂ with an oxide layer of 50% Tc and 50% Y, at 3.6×10¹⁴ cations/cm²", "family": "thinner and thicker dipole layers between amorphous silica and largely crystalline hafnia", "design": {"dopant": "Tc", "codopant": "Y", "share": 50, "cations": 4}, "added_cations_1e14_per_cm2": {"Tc": 1.81, "Y": 1.81}, "method": "Learned potentials made this structure. NEP89 quenched the two films, and PET-MAD relaxed them, and then, with every mass set to 25 u, melted the middle of the stack at 5000 K, held it at 3200 K for 4.5 ps, cooled it to 1400 K in 9 ps and then to 100 K, and relaxed it. r²SCAN at 500 eV (PAW, Γ point, dipole correction) then relaxed it for up to 12 steps, towards 0.12 eV/Å. Atoms tagged 0 stayed where the potentials put them, and those tagged 2 moved as one body. The undoped stacks' and crystalline oxides' values were calculated beforehand in the DFT code, with the same PAW files. A threshold shift is the vacuum step of a blank, which is the same stack with a layer of HfO₂, less this stack's. In trials with Tc alone, at eight cations a cell, no chain of bonds joined the silica to the hafnia in 8 of 11 cells. The shift of such a cell is that of two separate faces with the oxide between them, and not of a bonded gate stack. The blank's layer has as many cations as this one. What HSE06 adds to the blank is taken from a blank with eight. No cell was tested for whether bonds still join the silica to the hafnia.", "check_against_measurements": "At this dose the method failed its check. With La, Al and Y, mean shifts from the blank were 0.165 V off, where predicting no shift gives 0.166, though the three came out in the measured order. From the stack with no layer, which wasn't the check's zero, they were 0.05 V off. The measured values were interpolated or scaled from other doses, and the other elements and quantities are unchecked at this one. No measured shift was compared for Tc. Measured with Y alone, in other stacks: −0.14 V for 0.1 nm of its oxide, and −0.22 V for 0.7 nm (Zheng et al., IEEE Transactions on Electron Devices, 2022).", "limits": "There is no silicon channel, gate metal or fixed charge, and the layer was put at the interface by hand. The potentials have no explicit long-range electrostatics. PET-MAD's energies favour large dipoles more than r²SCAN's do, so it probably exaggerates differences between layers. The slab's free faces can set its gap. The melt's height is fixed by an assumed volume for each oxide, which the added thickness mostly repeats.", "note": "This is one small glass. Its step scatters from glass to glass by 0.6 to 1.2 V, depending on the layer, so only the mean of many is a prediction. A state's shares are as the DFT code divides it among the atoms, and another division would give other shares.", "zero_of_the_shifts": "The blank only adds HfO₂ to HfO₂, which should shift nothing, yet its vacuum step lies 0.21 ± 0.05 V from that of the stack with no layer, for an unknown cause. So the zero of these shifts is unsure by about that much, and those from the blank were mostly more negative than the measured ones.", "threshold_shift_of_all_cells_V": {"mean": -0.266, "standard_error": 0.083, "cells": 114, "mean_from_the_stack_with_no_layer": -0.044}, "r2SCAN": {"vacuum_step_hafnia_less_silica_eV": -1.089, "slab_gap_eV": 1.366, "highest_filled_state_shares": {"O": 0.95, "Si": 0.0, "Hf": 0.05, "Tc": 0.0, "Y": 0.0}, "lowest_empty_state_shares": {"O": 0.51, "Si": 0.01, "Hf": 0.01, "Tc": 0.47, "Y": 0.0}, "threshold_shift_V": -0.698, "largest_force_left_eV_per_angstrom": 0.118, "dopants": {"Tc": {"effective_coordination_number": 3.85, "oxygen_bond_angstrom": 1.71, "share_of_its_oxygens_on_Si": 0.25, "share_of_its_oxygens_on_Hf": 0.38}, "Y": {"effective_coordination_number": 4.22, "oxygen_bond_angstrom": 2.202, "share_of_its_oxygens_on_Si": 0.67, "share_of_its_oxygens_on_Hf": 0.33}}, "Si_O_Si_bridges": 43, "oxygens_on_one_Si": 10, "O_O_bonds": 0}, "structure_from_the_learned_potentials": {"cell_angstrom": [10.5, 10.5, 29.0], "elements": "O O O O O Si Si O Si Si Si Si O O O O O O Si O O O Si O Si Si O Si Si O O O O O O Si O O O O Si O O O O Si Si Si O O O Si Si Si O O O O O O O Si O O O Si O O Si Si O O Hf O O O Hf Hf O O O O Hf O O Hf O O Hf O Hf O O O Hf O O O O O Hf Hf O O O O O O O Hf O O O O O O O Hf Hf Hf Hf O O O O O Hf O O Hf Hf O O Hf Hf O O Hf Hf O Hf Hf O O Tc O O O O O O O Y O Tc O O Y", "tags": "00011101110100101100001110110011101000110001010010101100001001111000111112211211212111211122221112222112222221121112112221112222221211211211122111111111111111", "positions_angstrom": [[0.65, 7.372, 8.857], [7.923, 1.244, 9.086], [8.606, 9.774, 6.073], [4.301, 4.341, 14.001], [2.681, 9.756, 11.066], [7.931, 6.526, 10.244], [7.054, 9.508, 6.515], [6.732, 6.658, 11.312], [8.087, 2.826, 9.432], [8.11, 4.36, 16.206], [3.577, 5.791, 7.448], [3.271, 8.369, 11.647], [9.646, 9.429, 8.38], [1.666, 3.479, 5.521], [8.95, 7.78, 10.345], [0.365, 2.667, 7.619], [0.878, 5.024, 10.36], [3.06, 8.329, 13.288], [6.63, 6.561, 7.251], [2.725, 1.775, 7.142], [2.504, 6.864, 6.849], [7.392, 6.573, 8.695], [3.643, 3.597, 12.742], [1.181, 1.488, 11.369], [0.817, 2.298, 12.753], [6.426, 0.661, 8.823], [5.64, 0.789, 10.232], [10.078, 4.267, 10.939], [10.016, 9.482, 6.812], [9.395, 3.806, 5.748], [9.521, 2.938, 10.174], [8.804, 5.254, 10.721], [4.856, 8.423, 11.371], [0.58, 0.2, 6.629], [7.225, 1.564, 12.216], [1.262, 1.297, 7.632], [8.175, 3.65, 8.061], [7.003, 2.709, 5.822], [6.738, 3.206, 10.281], [5.518, 7.433, 13.663], [0.353, 3.848, 6.472], [1.536, 0.612, 9.061], [5.041, 6.431, 7.539], [4.709, 2.567, 12.02], [3.737, 4.37, 6.702], [6.18, 7.922, 12.186], [5.783, 1.675, 6.131], [3.136, 2.977, 6.137], [1.475, 5.529, 14.729], [4.432, 2.27, 5.404], [2.297, 2.782, 13.266], [7.929, 3.869, 6.474], [2.419, 5.534, 10.446], [1.429, 0.136, 10.582], [6.676, 9.743, 8.088], [6.801, 7.912, 6.346], [5.627, 1.62, 7.765], [6.175, 0.134, 5.689], [7.335, 8.989, 12.366], [0.434, 5.36, 7.089], [0.163, 8.031, 6.396], [10.151, 8.48, 9.574], [0.153, 9.574, 10.723], [10.329, 1.288, 13.505], [10.004, 6.759, 13.31], [0.928, 6.899, 7.302], [2.892, 5.455, 8.879], [7.207, 5.324, 6.364], [6.037, 2.049, 11.262], [4.203, 8.089, 14.409], [2.548, 7.084, 10.973], [3.812, 7.29, 15.743], [10.398, 2.603, 18.363], [1.576, 0.13, 21.583], [10.32, 8.235, 23.593], [6.793, 6.487, 19.928], [6.885, 7.821, 18.3], [3.323, 1.547, 22.067], [1.549, 1.332, 17.99], [10.366, 1.287, 19.943], [6.825, 0.177, 23.538], [5.116, 6.493, 17.922], [10.321, 6.795, 22.07], [7.002, 8.217, 16.023], [10.494, 3.705, 12.403], [8.604, 5.192, 19.451], [5.072, 7.91, 21.78], [10.378, 6.554, 19.9], [1.59, 10.367, 19.43], [6.827, 9.238, 19.721], [5.073, 9.383, 23.168], [8.584, 5.381, 21.584], [3.322, 0.177, 23.54], [8.569, 7.907, 21.782], [3.219, 2.593, 18.396], [3.271, 1.265, 19.964], [7.106, 5.586, 16.058], [6.819, 8.236, 23.596], [5.072, 2.661, 21.776], [6.824, 5.426, 23.539], [5.073, 4.132, 23.167], [1.594, 5.216, 19.45], [8.591, 6.652, 18.12], [10.325, 5.426, 23.543], [3.323, 5.428, 23.541], [3.323, 8.237, 23.594], [8.584, 0.13, 21.584], [1.575, 5.38, 21.584], [10.325, 0.175, 23.541], [10.36, 7.854, 18.233], [6.724, 0.38, 16.915], [8.573, 2.658, 21.781], [3.366, 6.556, 19.841], [10.355, 9.28, 19.706], [4.764, 9.636, 14.918], [1.572, 7.908, 21.783], [10.301, 4.012, 19.777], [3.323, 7.821, 18.103], [3.321, 6.798, 22.069], [6.82, 6.797, 22.07], [1.573, 9.382, 23.169], [3.344, 4.014, 19.804], [4.771, 3.854, 17.65], [7.455, 10.423, 14.496], [5.077, 0.134, 21.583], [10.325, 2.986, 23.591], [8.573, 9.381, 23.169], [6.821, 2.987, 23.592], [1.576, 2.658, 21.779], [1.575, 4.132, 23.168], [8.584, 10.465, 19.438], [3.325, 2.986, 23.593], [5.11, 9.017, 17.811], [5.07, 5.152, 19.419], [6.822, 1.548, 22.068], [6.865, 4.005, 19.262], [1.585, 3.809, 17.923], [8.576, 4.132, 23.168], [5.069, 10.369, 19.448], [6.769, 1.252, 19.86], [6.646, 2.388, 18.019], [10.324, 1.545, 22.067], [5.074, 5.383, 21.582], [1.615, 6.555, 17.962], [10.38, 6.026, 14.77], [10.201, 7.204, 16.019], [8.63, 1.558, 18.107], [4.86, 1.36, 18.034], [9.038, 4.145, 17.572], [9.315, 4.567, 15.059], [7.17, 3.044, 16.173], [8.623, 9.092, 17.926], [5.003, 5.246, 15.804], [3.346, 9.231, 19.623], [6.424, 9.78, 15.666], [1.596, 9.024, 17.822], [3.212, 4.613, 11.507], [8.698, 0.168, 12.492]]}, "structure_after_r2SCAN": {"cell_angstrom": [10.5, 10.5, 29.0], "elements": "O O O O O Si Si O Si Si Si Si O O O O O O Si O O O Si O Si Si O Si Si O O O O O O Si O O O O Si O O O O Si Si Si O O O Si Si Si O O O O O O O Si O O O Si O O Si Si O O Hf O O O Hf Hf O O O O Hf O O Hf O O Hf O Hf O O O Hf O O O O O Hf Hf O O O O O O O Hf O O O O O O O Hf Hf Hf Hf O O O O O Hf O O Hf Hf O O Hf Hf O O Hf Hf O Hf Hf O O Tc O O O O O O O Y O Tc O O Y", "tags": "00011101110100101100001110110011101000110001010010101100001001111000111112211211212111211122221112222112222221121112112221112222221211211211122111111111111111", "positions_angstrom": [[0.65, 7.372, 8.857], [7.923, 1.244, 9.086], [8.606, 9.774, 6.073], [4.341, 4.322, 13.92], [2.691, 9.707, 10.989], [7.97, 6.495, 10.216], [7.054, 9.508, 6.515], [6.79, 6.623, 11.296], [8.07, 2.826, 9.429], [8.282, 4.239, 15.985], [3.577, 5.791, 7.448], [3.268, 8.321, 11.577], [9.646, 9.429, 8.38], [1.666, 3.479, 5.521], [8.992, 7.739, 10.344], [0.365, 2.667, 7.619], [0.86, 4.976, 10.273], [3.145, 8.377, 13.223], [6.63, 6.561, 7.251], [2.725, 1.775, 7.142], [2.504, 6.864, 6.849], [7.392, 6.573, 8.695], [3.627, 3.568, 12.707], [1.241, 1.467, 11.371], [0.836, 2.281, 12.74], [6.426, 0.661, 8.823], [5.644, 0.775, 10.23], [10.088, 4.226, 10.9], [10.016, 9.482, 6.812], [9.395, 3.806, 5.748], [9.499, 2.876, 10.196], [8.81, 5.199, 10.677], [4.827, 8.294, 11.194], [0.58, 0.2, 6.629], [7.194, 1.6, 12.23], [1.262, 1.297, 7.632], [8.175, 3.65, 8.061], [7.003, 2.709, 5.822], [6.714, 3.197, 10.262], [5.605, 7.473, 13.529], [0.353, 3.848, 6.472], [1.536, 0.612, 9.061], [5.041, 6.431, 7.539], [4.658, 2.524, 11.971], [3.737, 4.37, 6.702], [6.188, 7.94, 12.022], [5.783, 1.675, 6.131], [3.136, 2.977, 6.137], [1.651, 5.495, 14.542], [4.432, 2.27, 5.404], [2.302, 2.759, 13.29], [7.929, 3.869, 6.474], [2.387, 5.501, 10.426], [1.447, 0.12, 10.569], [6.676, 9.743, 8.088], [6.801, 7.912, 6.346], [5.627, 1.62, 7.765], [6.175, 0.134, 5.689], [7.26, 9.099, 12.086], [0.434, 5.36, 7.089], [0.163, 8.031, 6.396], [10.16, 8.477, 9.568], [0.152, 9.58, 10.715], [10.306, 1.297, 13.454], [10.185, 6.673, 13.073], [0.928, 6.899, 7.302], [2.892, 5.455, 8.879], [7.207, 5.324, 6.364], [6.014, 2.045, 11.252], [4.318, 8.132, 14.305], [2.471, 7.037, 11.0], [3.943, 7.322, 15.63], [10.577, 2.5, 18.132], [1.752, 0.02, 21.362], [10.496, 8.126, 23.372], [6.963, 6.38, 19.718], [7.052, 7.733, 18.13], [3.499, 1.437, 21.845], [1.726, 1.236, 17.764], [10.545, 1.184, 19.715], [7.0, 0.067, 23.317], [5.294, 6.406, 17.718], [10.497, 6.686, 21.848], [7.142, 8.085, 15.886], [10.558, 3.706, 12.359], [8.786, 5.089, 19.232], [5.248, 7.8, 21.558], [10.549, 6.444, 19.678], [1.759, 10.279, 19.21], [7.007, 9.15, 19.539], [5.248, 9.273, 22.947], [8.759, 5.272, 21.362], [3.498, 0.068, 23.318], [8.745, 7.798, 21.56], [3.396, 2.499, 18.154], [3.449, 1.172, 19.731], [7.266, 5.451, 15.835], [6.994, 8.126, 23.375], [5.248, 2.551, 21.555], [7.0, 5.316, 23.317], [5.249, 4.023, 22.946], [1.765, 5.111, 19.227], [8.759, 6.556, 17.908], [10.501, 5.317, 23.322], [3.499, 5.318, 23.32], [3.499, 8.128, 23.373], [8.76, 0.02, 21.362], [1.751, 5.27, 21.363], [10.501, 0.066, 23.32], [10.528, 7.766, 18.035], [6.903, 0.275, 16.693], [8.749, 2.549, 21.56], [3.541, 6.449, 19.621], [10.528, 9.175, 19.496], [4.981, 9.65, 14.77], [1.748, 7.798, 21.562], [10.474, 3.902, 19.551], [3.482, 7.744, 17.91], [3.497, 6.688, 21.847], [6.996, 6.687, 21.848], [1.749, 9.273, 22.948], [3.523, 3.904, 19.574], [4.965, 3.774, 17.428], [7.789, 10.201, 14.327], [5.253, 0.024, 21.362], [10.5, 2.876, 23.369], [8.749, 9.272, 22.947], [6.997, 2.877, 23.371], [1.751, 2.549, 21.558], [1.751, 4.022, 22.947], [8.761, 10.37, 19.226], [3.501, 2.876, 23.372], [5.289, 8.926, 17.646], [5.24, 5.048, 19.209], [6.998, 1.439, 21.846], [7.044, 3.909, 19.045], [1.761, 3.72, 17.703], [8.752, 4.022, 22.947], [5.235, 10.283, 19.239], [6.942, 1.159, 19.628], [6.827, 2.302, 17.799], [10.5, 1.435, 21.846], [5.25, 5.273, 21.361], [1.778, 6.462, 17.748], [10.55, 5.97, 14.553], [10.332, 7.155, 15.782], [8.804, 1.46, 17.896], [5.048, 1.267, 17.807], [9.216, 4.052, 17.346], [9.493, 4.515, 14.845], [7.4, 2.89, 15.94], [8.791, 9.004, 17.72], [5.152, 5.237, 15.662], [3.506, 9.142, 19.422], [6.666, 9.66, 15.46], [1.761, 8.935, 17.613], [3.164, 4.564, 11.478], [8.712, 0.221, 12.305]]}, "run_times": ["melt and quench of 2 cells with the learned potential PET-MAD, 64 runs (158 atoms): 2,080 to 5,128 s each on 4 vCPUs (AMD EPYC, Intel Xeon).", "r²SCAN relaxation, 128 runs (158 atoms): 125 to 677 s each on 16 vCPUs (AMD EPYC, Intel Xeon).", "HSE06 single point, 3 runs (158 atoms): 720 to 1,061 s each on 16 vCPUs (AMD EPYC)."]}